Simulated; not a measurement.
{"formula": "Mg3(AsO4)2", "space_group": "Cmce", "property": "orbital make-up of the electronic states", "method": {"name": "r²SCAN, with Löwdin's projections of the states", "program": "our DFT code", "known_error": "In our tests on 61 crystals, our DFT code and VASP agreed within 0.05 eV on a centre and 1 point on a share nine times in ten, but another choice of orbitals often changes a share by 10 to 60% of itself, and typically moves a centre by 0.1 eV, or by 0.3 for an early metal's d and 0.7 for a metal's p."}, "notes": ["Our DFT code projects the states on free atoms' orbitals, made orthogonal by Löwdin's method, and our own script averages over energy, so counts and shares are approximate.", "A shell's centre is the mean energy of the middle 80% of its filled states, over all its element's atoms, and its marks are the means around their 10% and 90% points. Its count includes its share of the bonds, so a formally empty shell has one too.", "What a shell has below the lowest energy that is counted, as in the 2s bands of N, O and F, is left out, so its count can be short.", "Energies are from the valence-band top, and states are counted down to −12 eV, or −17 for As 4s. A shell may have gaps between its marks, so its centre is a mean and needn't be a level. Weight in a distant band can pull a mark far out, and the centre too.", "The shares of the highest filled and the lowest empty state are means over any states that are degenerate with them. Those within 0.3 eV can differ, since a flatter band nearby can outweigh that state.", "The remaining notes are on the crystal's structure and ground state.", "The gap in r²SCAN is typically 20 to 30% too narrow, by our tests."], "caution": "Some of these results are doubtful; see the notes after them.", "structure": {"cell": {"a": 6.02, "b": 11.293, "c": 8.195}, "sites": [["Mg", "4a", 0, 0, 0], ["Mg", "8e", 0.25, 0.1391, 0.25], ["As", "8f", 0, 0.1208, 0.6156], ["O", "8f", 0, -0.0004, 0.251], ["O", "8f", 0, 0.2457, 0.7275], ["O", "16g", 0.2314, 0.1187, 0.5001]], "relaxed_in": "r²SCAN", "starting_structure": "a calculated one from the Materials Project"}, "values": {"filled_shells": {"As 4s": {"electrons_per_atom": 0.5, "centre_eV": -8.64, "lower_mark_eV": -9.0, "upper_mark_eV": -8.3}, "As 4p": {"electrons_per_atom": 1.2, "centre_eV": -4.96, "lower_mark_eV": -5.8, "upper_mark_eV": -3.1}, "O 2p": {"electrons_per_atom": 5.2, "centre_eV": -2.53, "lower_mark_eV": -5.9, "upper_mark_eV": -0.6}}, "shares_within_0.3_eV_of_the_valence_band_top_percent": {"O 2p": 98, "the rest": 1}, "shares_within_0.3_eV_of_the_conduction_band_bottom_percent": {"As 4s": 25, "O 2p": 20, "As 4p": 1, "the rest": 54}, "shares_of_the_highest_filled_state_percent": {"O 2p": 99, "the rest": 1}, "shares_of_the_lowest_empty_state_percent": {"As 4s": 24, "O 2p": 17, "As 4p": 1, "the rest": 58}}, "ground_state": {"method": "r²SCAN", "program": "our DFT code", "energy_above_hull_meV_per_atom": 6, "magnetic_order": "none"}, "notes_on_the_results": {"notes": ["The rest of the states lies in shells that aren't named, such as most elements' outer s, or in no orbital, as between the atoms. At the conduction-band bottom it is so large that the named shells are a poor description. Most metals' empty p shells aren't projected on, so their neighbours' counts and shares take in part of that weight.", "The remaining notes are on the crystal's structure and ground state.", "The crystal lies 6 meV per atom above another structure of this formula, one from the Materials Project in space group I-4."]}, "run_times": {"this_property": ["Our DFT code, r²SCAN single point with density of states (26 atoms, 75 k-points, 847-point k-mesh for the density of states): 51 s on 16 vCPUs (Intel Xeon)."]}}